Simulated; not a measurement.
{"formula": "YCuOSe", "space_group": "P4/nmm", "property": "band gap", "method": {"name": "HSE06, without phonons or spin–orbit coupling, but for the values that name the coupling", "program": "dft", "known_error": "In our tests on 80 compounds of Cu or Ag, HSE06 missed the measured gap by 0.35 eV on average, and was usually too narrow."}, "structure": {"origin_choice": 2, "cell": {"a": 3.871, "c": 8.739}, "sites": [["Y", "2c", 0.25, 0.25, 0.3723], ["Cu", "2a", 0.75, 0.25, 0], ["O", "2b", 0.75, 0.25, 0.5], ["Se", "2c", 0.25, 0.25, 0.8185]], "relaxed_in": "r²SCAN", "starting_structure": "a calculated one from the Materials Cloud three-dimensional crystals database, as copied in the data set Massive Atomic Diversity"}, "values": {"band_gap_eV": 2.43, "gap_type": "direct", "valence_top_at": "Γ", "conduction_bottom_at": "Γ", "least_direct_gap_eV": 2.43, "band_gap_with_spin_orbit_eV": 2.37}, "measured": ["Measured: optical gap 2.58 eV (polycrystal, bulk sample).", "Measured: optical gap 2.58 eV (polycrystal, bulk).", "Measured: optical gap 2.58 eV (tetragonal, powder, direct, diffuse reflection)."], "ground_state": {"method": "r²SCAN", "program": "dft", "energy_above_hull_meV_per_atom": 13, "band_gap_eV": 1.77, "magnetic_order": "none"}, "notes_on_the_results": {"notes": ["The gap with spin–orbit coupling is HSE06's, less the 0.06 eV that the coupling takes from the gap in r²SCAN on this structure."]}, "run_times": {"this_property": ["HSE06 single point with band energies (8 atoms, 72 k-points, bands at 1 k-point): 30 s on 16 vCPUs (Intel Xeon).", "r²SCAN+SOC single point with band energies (8 atoms, 72 k-points, with a search for the band edges): 51 s on 16 vCPUs (Intel Xeon).", "Together these used 22 vCPU-minutes.", "Of these, the runs added for a study of the band edges with spin–orbit coupling used 14 vCPU-minutes."]}}